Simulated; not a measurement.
{"formula": "Sc4IrAl", "space_group": "F-43m", "property": "magnetic moments under pressure", "method": {"name": "r²SCAN, from cells of slightly less and more volume with the shape and atoms relaxed, at 0 K", "program": "dft", "known_error": "In our tests of r²SCAN on three strongly magnetic metals, the net moment's fall with pressure was within 12% of the measured one in two of them, but three times too small in YFe₂, and in 29 crystals whose d ln m/d ln V was 1 or more, another meta-GGA found no magnetic order in half, and typically differed by a factor of two in the rest."}, "notes": ["The values leave out spin–orbit coupling."], "caution": "The crystal's structure or ground state is in some doubt; see the notes after the results.", "structure": {"cell": {"a": 12.629}, "sites": [["Sc", "16e", 0.1035, 0.1035, 0.1035], ["Sc", "24f", 0.3098, 0, 0], ["Sc", "24g", 0.5538, 0.25, 0.25], ["Ir", "16e", 0.8911, 0.8911, 0.8911], ["Al", "16e", 0.3302, 0.3302, 0.3302]], "relaxed_in": "r²SCAN", "starting_structure": "a calculated one from the Alexandria database"}, "values": {"log_moment_slope_with_log_volume": null, "hydrostatic_bulk_modulus_GPa": 86.1}, "ground_state": {"method": "r²SCAN", "program": "dft", "energy_above_hull_meV_per_atom": 18, "magnetic_order": "ferromagnetic", "kind_of_order_is_decided_in_this_method": false}, "notes_on_the_results": {"notes": ["With 2% less and more volume (steps of 0.02 in ln V), and the shape and atoms relaxed, in the same magnetic order, the pressure changes by +1.78 and −1.66 GPa, which is a bulk modulus of 86.1 GPa.", "The remaining notes are on the crystal's structure and ground state.", "The magnetic order is undecided, since the lowest states are too close to rank with confidence. DFT often gives a metal weak moments that the real one lacks, so this one's may not be real.", "The moments vanish in a run with spin–orbit coupling, so the magnetic order that is given may exist only without it.", "The run with spin–orbit coupling was repeated from larger moments and by direct minimisation, which found no state that keeps the moments. No other order of spins was started. The first runs, with the coupling and without it, were on the DFT code, and the repeats on 0.2.0."]}, "run_times": {"this_property": ["r²SCAN relaxation in a fixed cell, 3 runs (24 atoms, 6×6×6 k-mesh, spin-polarised): from 72 s (3 steps) to 1.9 min (4 steps) on 16 vCPUs (AMD EPYC), summing to 4.3 min."]}}